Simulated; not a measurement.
{"formula": "Ni2Sn3", "space_group": "P6_3/mmc", "property": "Mössbauer parameters", "of": {"nucleus": "119Sn"}, "method": {"name": "r²SCAN", "program": "dft", "known_error": "In our tests its isomer shifts missed 27 measured ones by 0.12 mm/s on average, and its splittings were typically a quarter off, and too large for tin(II)."}, "notes": ["The parameters are for atoms at rest. Velocities are for the γ ray of 23.87 keV. The splitting has the sign of eQVzz, for the excited level's tabulated quadrupole moment Q of −132 mb (Stone, IAEA, INDC(NDS)-0833, 2021). A site's number counts its element's sites in the structure's order.", "The isomer shift is against CaSnO₃ or SnO₂, from the density at the nucleus by a straight line that is fitted to the measured shifts of 27 sites. How well it ranks similar crystals hasn't been tested.", "Spin–orbit coupling is left out, which can move the gradients at and beside Sn. In our tests it moved some heavy elements' by next to nothing, and Bi's in Bi₂Se₃ by over half.", "The remaining notes are on the crystal's structure and ground state.", "r²SCAN puts grey tin, the reference for Sn, about 0.1 eV per atom too far below white tin, the metal (against the real difference in Mehl et al., arXiv:2010.07168). So a metal's formation energy can be about 0.1 eV too high for each Sn atom, as our fit to measured intermetallics also finds, with a wide scatter. That changes its energy above the hull only where elemental Sn is a competing phase."], "structure": {"cell": {"a": 4.169, "c": 12.401}, "sites": [["Ni", "4f", "1/3", "2/3", 0.1485], ["Sn", "2b", 0, 0, 0.25], ["Sn", "4f", "1/3", "2/3", 0.5722]], "relaxed_in": "r²SCAN", "starting_structure": "a calculated one from the Alexandria database"}, "values": {"sites": {"Sn1": {"isomer_shift_mm_per_s": 1.88, "quadrupole_splitting_mm_per_s": -1.07, "Vzz_1e21_V_per_m2": 12.9, "asymmetry": 0, "Vzz_axis": "along c"}, "Sn2": {"isomer_shift_mm_per_s": 1.91, "quadrupole_splitting_mm_per_s": -0.25, "Vzz_1e21_V_per_m2": 3.04, "asymmetry": 0, "Vzz_axis": "along c (towards a neighbouring Ni)"}}, "mean_isomer_shift_mm_per_s": 1.9}, "ground_state": {"method": "r²SCAN", "program": "dft", "energy_above_hull_meV_per_atom": 8, "magnetic_order": "none"}, "notes_on_the_results": {"notes": ["By Löwdin's projections, Sn1's valence shell holds 1.51 s and 2.75 p electrons, of which the p orbital along the axis of Vzz holds 0.81 electrons, and the two across it 0.97 each on average; Sn2's valence shell holds 1.45 s and 2.68 p electrons, of which the p orbital along the axis of Vzz holds 0.89 electrons, and the two across it 0.90 each on average. These counts move charge from anions to cations, so they compare only between sites with like neighbours, and to about 0.03 electron. In our tests an imbalance of under 0.2 electron followed the gradient poorly. In a few test crystals an s electron was worth about +3.6 mm/s of shift, and a p electron −0.4."]}, "run_times": {"this_property": ["r²SCAN single point with electric field gradients (10 atoms, 2,800 k-points): 12 s on 16 vCPUs (AMD EPYC).", "r²SCAN single point with electric field gradients (10 atoms, 1,125 k-points): 22 s on 4 vCPUs (AMD EPYC).", "r²SCAN single point (10 atoms, 576 k-points): 28 s on 4 vCPUs (AMD EPYC).", "Together these used 6.5 vCPU-minutes."]}}